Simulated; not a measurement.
{"formula": "Sr3WO6", "space_group": "R-3", "property": "large polarons", "method": {"name": "r²SCAN, by Fröhlich's model and Feynman's solution of it, from the band masses, the Born charges and the vibrations at Γ", "program": "dft", "known_error": "In our tests on six simple semiconductors and halides, the electrons' coupling lay within 20% of the value that follows from measurements in five (listed by Devreese, arXiv:cond-mat/0004497) and was half of it in CuCl (whose measured phonon we took from memory), and holes, edges of d or f bands and compounds of Pb, Bi or Po weren't tested."}, "notes": ["Spin–orbit coupling is left out. Where an edge is made of the levels of W, other than s levels, it can change that carrier's mass severalfold, and the other values change with the mass.", "Masses are in electron masses, at the polar phonons' energy from each band edge, and α is the Fröhlich coupling. The model leaves out short-range forces, which can trap a carrier whatever its α.", "Here k is in the reciprocal vectors of the cell that is given.", "The remaining notes are on the crystal's structure and ground state.", "In a wide-gap oxide of Ti, V, Nb, Ta, Mo or W, the gap in r²SCAN is typically 0 to 15% below the measured edge of absorption, by our tests."], "structure": {"cell": {"a": 9.828, "c": 11.479}, "sites": [["Sr", "18f", 0.0403, 0.2696, 0.2061], ["W", "3a", 0, 0, 0], ["W", "3b", 0, 0, 0.5], ["O", "18f", 0.0256, 0.1707, 0.9013], ["O", "18f", 0.0259, 0.1764, 0.4071]], "relaxed_in": "r²SCAN", "starting_structure": "a calculated one from the Alexandria database"}, "values": {"electron_frohlich_coupling": 3.5, "electron_polaron_binding_meV": 253, "electron_polaron_mass_m_e": 3.7, "hole_frohlich_coupling": null, "hole_polaron_binding_meV": null, "hole_polaron_mass_m_e": null, "mean_longitudinal_polar_phonon_meV": 69}, "ground_state": {"method": "r²SCAN", "program": "dft", "energy_above_hull_meV_per_atom": 22, "magnetic_order": "none"}, "notes_on_the_results": {"notes": ["ε∞ is 3.62 and ε₀ is 12.9, and 1/ε∞ − 1/ε₀, as a mean over directions, is 0.199. The longitudinal polar modes that screen most lie between 50 and 85 meV.", "Electrons, at the zone-boundary point k = (0.5, 0.5, 0): the conductivity mass is 1.7, and α uses ⟨√m⟩² = 1.5. Summed over the polar modes, α is 3.50, and with a mean phonon of 69 meV the length √(ħ/2mω) is 6.1 Å. The polaron is bound by 253 meV, and its mass is 3.7.", "Holes, at the zone-boundary point k = (0.5, 0.5, 0): the conductivity mass is 6.6, and α uses ⟨√m⟩² = 7.2. Summed over the polar modes, α is 7.62, and with a mean phonon of 69 meV the length √(ħ/2mω) is 2.8 Å. The polaron is bound by 625 meV, and its mass is 230. With the band's anisotropy, the coupling adds to the polaron's mass, to first order, as α = 9.45 would in a round band. By direction and band, the masses run from about 1.9 to 30 or more, so one mass stands for them only roughly. The polaron's binding and mass are unsure, since so strongly coupled a carrier may well trap itself and hop, which a large polaron's model doesn't describe. Many carriers would lie further from the edge than the band was followed, so the conductivity mass and the polaron's mass are rough. None of these numbers for the holes counts as a value, since in some directions their band turns back short of the energy at which its mass is fitted, so that the fitted masses jump from one direction to the next.", "Each band within 0.12 eV of an edge is calculated out to 0.4 Å⁻¹ from it, and interpolated smoothly between the calculated directions. The conductivity mass is from the carriers' mean squared speed in those bands, by Boltzmann's weights. Their kT is set to two fifths of the phonons' energy, so that a parabolic band's current would be carried at that energy.", "For the coupling and the range of masses, a band is taken as a parabola in each direction, which understates α and the polaron's mass where it flattens further out. Where it doesn't reach the phonons' energy, the parabola is fitted where it comes nearest to that, and is rough. In the coupling, a split-off band counts by its Boltzmann factor at 300 K, or is left out if it's over 0.04 eV away and flat in some direction. A polaron's mass is the conductivity mass times the factor that Feynman's whole solution gives for the ellipsoid that best fits its band.", "The remaining notes are on the crystal's structure and ground state.", "The crystal lies 22 meV per atom above another structure of this formula, one from the Materials Project in space group P1."]}, "run_times": {"this_property": ["r²SCAN DFPT Γ-point phonons, permittivity and Born charges with their ground state (20 atoms, 32 k-points, further k-points of its own for the field's response): 34 s on 16 vCPUs (AMD EPYC).", "r²SCAN single point with band energies (20 atoms, 32 k-points, bands at 189 k-points): 41 s on 16 vCPUs (Intel Xeon).", "Together these used 20 vCPU-minutes."]}}